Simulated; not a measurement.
{"formula": "Sc2Ti2C3", "space_group": "C2/m", "property": "plasma frequency and Fermi velocity", "method": {"name": "r²SCAN", "program": "The DFT code and BoltzTraP2 26.3.1", "known_error": "In our tests on 28 metals, its plasma frequencies missed the measured ones by 13% in the median and were mostly too high, most of all in the magnets Fe and FeSn, at 1.7 and 2.6 times the measured."}, "notes": ["BoltzTraP2 interpolated the bands from 704 irreducible k-points. The sums over the Fermi surface are at 300 K, without spin–orbit coupling. The plasma frequency is Drude's, unscreened. All electrons are taken to have one mean free path λ, which isn't calculated. Correlations that make electrons heavier are left out.", "These are the figures of the magnetic order that is given, and can change much with that order."], "caution": "The crystal's structure or ground state is in some doubt; see the notes after the results.", "structure": {"cell": {"a": 10.445, "b": 3.143, "c": 5.602, "beta": 98.36}, "sites": [["Sc", "4i", 0.1317, 0, 0.3737], ["Ti", "4i", 0.3698, 0, 0.093], ["C", "2a", 0, 0, 0], ["C", "4i", 0.2456, 0, 0.7626]], "relaxed_in": "r²SCAN", "starting_structure": "a calculated one from the Alexandria database"}, "values": {"plasma_frequency_eV": 2.54, "rms_fermi_velocity_1e5_m_per_s": 2.68, "resistivity_times_mean_free_path_1e-16_ohm_m2": 22.7, "lowest_plasma_frequency_eV": 1.88, "highest_plasma_frequency_eV": 2.83, "resistivity_times_mean_free_path_along_best_axis_1e-16_ohm_m2": 16.5, "resistivity_times_mean_free_path_along_worst_axis_1e-16_ohm_m2": 38.5, "spin_polarisation_of_current_percent": -17}, "ground_state": {"method": "r²SCAN", "program": "dft", "energy_above_hull_meV_per_atom": 50, "magnetic_order": "ferromagnetic", "kind_of_order_is_decided_in_this_method": false}, "notes_on_the_results": {"notes": ["The plasma frequency is 2.83 eV at 28° from [101], 2.80 along b and 1.88 at 6° from [10−1], with a root mean square of 2.54.", "The resistivity times λ is 16.5 × 10⁻¹⁶ Ω m² at 27° from [101], 22.0 along b and 38.5 at 7° from [10−1], with a harmonic mean of 22.7.", "The mean plasma frequency is 1.64 eV for the majority spin and 1.94 eV for the minority spin, which add in squares. In these sums the two spins have 0.10 and 0.35 states per eV and atom, with root-mean-square velocities of 3.73 and 2.31 × 10⁵ m/s. With one relaxation time, the current's spin polarisation is 17%, in favour of the minority spin.", "The remaining notes are on the crystal's structure and ground state.", "The magnetic order is undecided, since a rougher run with opposed spins, which are slight within the atomic spheres, ended near or below parallel spins and wasn't followed up. DFT often gives a metal weak moments that the real one lacks, so this one's may not be real."]}, "run_times": {"this_property": ["r²SCAN single point with band energies, 3 runs (7 atoms, 1,024 k-points, spin-polarised): from 16 s (bands at 248 k-points) to 19 s (bands at 704 k-points) on 16 vCPUs (AMD EPYC), summing to 53 s.", "BoltzTraP2, band interpolation and Boltzmann transport, 2 runs (7 atoms, 8 bands): 6 s (248 irreducible k-points) and 7 s (704 irreducible k-points) on 4 vCPUs (AMD EPYC).", "Together these used 15 vCPU-minutes."]}}